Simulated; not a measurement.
{"formula": "Al2V2O7", "space_group": "C2/c", "property": "electric field gradients and quadrupole couplings", "method": {"name": "r²SCAN+U (U = 1 eV on V)", "program": "dft", "known_error": "In our tests on 74 crystals, none a known magnet or with a U, 83 quadrupole couplings lay typically 10% from the measured ones, but small ones can be far off, and in four salts with nearly degenerate d orbitals Fe's Mössbauer splittings were mostly 1.6 to 3 times too large."}, "notes": ["The gradients are for atoms at rest. Vzz is the tensor's principal value of largest size. A coupling is the size of eQVzz/h, for the isotope's tabulated quadrupole moment Q (Stone, IAEA, INDC(NDS)-0833, 2021). A site's number counts its element's sites in the structure's order.", "The gradients are those of the magnetic state, whose order, uneven filling of the orbitals or slight distortion can give a site a gradient or an asymmetry that the structure's symmetry forbids. Where it makes a site's atoms differ, the largest is given. An NQR line leaves out the hyperfine field of that order, which would split it.", "The remaining notes are on the crystal's structure and ground state.", "r²SCAN+U can choose the wrong magnetic order, or give one to a crystal that really has none.", "A U can give moments to a compound with one d electron that really has none, as it does the metal SrVO₃, and VO₂, whose ions really pair."], "caution": "The crystal's structure or ground state is in some doubt; see the notes after the results.", "structure": {"cell": {"a": 6.485, "b": 8.013, "c": 10.089, "beta": 106.77}, "sites": [["Al", "8f", 0.0521, 0.1713, 0.4861], ["V", "8f", 0.2353, 0.4753, 0.1984], ["O", "4e", 0, 0.5093, 0.25], ["O", "8f", 0.0496, 0.0282, 0.6267], ["O", "8f", 0.1686, 0.2943, 0.1059], ["O", "8f", 0.2243, 0.3368, 0.5905]], "relaxed_in": "r²SCAN+U (U = 1 eV on V)", "starting_structure": "a calculated one from the Alexandria database"}, "values": {"sites": {"Al": {"Vzz_1e21_V_per_m2": -1.09, "asymmetry": 0.71, "Vzz_axis": "at 19° to its shortest bond (to O)", "isotope": "27Al", "quadrupole_coupling_size_MHz": 3.86, "highest_NQR_line_MHz": 1.07}, "V": {"Vzz_1e21_V_per_m2": 5.44, "asymmetry": 0.59, "isotope": "51V", "quadrupole_coupling_size_MHz": 6.83, "highest_NQR_line_MHz": 1.41}, "O1": {"Vzz_1e21_V_per_m2": 2.38, "asymmetry": 0.52, "isotope": "17O", "quadrupole_coupling_size_MHz": 1.48, "highest_NQR_line_MHz": 0.423}, "O2": {"Vzz_1e21_V_per_m2": -2.82, "asymmetry": 0.75, "isotope": "17O", "quadrupole_coupling_size_MHz": 1.75, "highest_NQR_line_MHz": 0.482}, "O3": {"Vzz_1e21_V_per_m2": 3.64, "asymmetry": 0.29, "isotope": "17O", "quadrupole_coupling_size_MHz": 2.25, "highest_NQR_line_MHz": 0.665}, "O4": {"Vzz_1e21_V_per_m2": 3.11, "asymmetry": 0.34, "isotope": "17O", "quadrupole_coupling_size_MHz": 1.93, "highest_NQR_line_MHz": 0.565}}}, "ground_state": {"method": "r²SCAN+U", "program": "dft", "energy_above_hull_meV_per_atom": 84, "magnetic_order": "ferromagnetic", "kind_of_order_is_decided_in_this_method": false}, "notes_on_the_results": {"notes": ["By Löwdin's projections, Al's p orbital along the axis of Vzz holds 0.42 electrons, and the two across it 0.40 each on average. These counts move charge from anions to cations, so they compare only between sites with like neighbours, and to about 0.03 electron. In our tests an imbalance of under 0.2 electron followed the gradient poorly.", "The remaining notes are on the crystal's structure and ground state.", "The magnetic order is undecided, since the lowest states are too close to rank with confidence.", "The gap depends on the order: in r²SCAN+U and on the same k-points, another state, with opposed spins and no net moment, has a gap that is 0.19 eV wider.", "The electrons with a U may settle in several states, and this is the lowest that a search found in this cell."]}, "run_times": {"this_property": ["r²SCAN+U single point with electric field gradients (22 atoms, 180 k-points, spin-polarised): 25 s on 16 vCPUs (AMD EPYC).", "r²SCAN+U single point (22 atoms, 180 k-points, spin-polarised): 21 s on 16 vCPUs (AMD EPYC).", "Together these used 12 vCPU-minutes."]}}